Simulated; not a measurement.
{"formula": "In3VO7", "space_group": "Cmcm", "property": "infrared spectrum", "method": {"name": "r²SCAN, from the harmonic vibrations at Γ and the Born charges", "program": "dft", "known_error": "In our tests of r²SCAN on 200 measured infrared and Raman lines of 41 crystals, half of the frequencies were within 1.6% and nine in ten within 7%, soft ones worst, but no intensity was compared with a measurement."}, "notes": ["By symmetry, the optical modes are 7Ag + 8B1g + 4B2g + 5B3g, seen in Raman spectra alone; 10B1u + 12B2u + 10B3u, seen in infrared spectra alone; and 7Au, seen in neither.", "Only a few kinds of bond are examined in naming a mode's motion, so it may also stretch others.", "The lines are at their harmonic, transverse frequencies, and a negative one is imaginary. Stability away from Γ wasn't calculated. Intensities are areas, averaged over directions and for a mole of the formula as it's written. A relative one has the largest as 100, and is null where symmetry forbids the line. Brackets give the direction of the field that is absorbed. Only the main shares of the kinetic energy are given.", "The remaining notes are on the crystal's structure and ground state.", "The gap in r²SCAN is typically 20 to 30% too narrow, by our tests."], "caution": "Some of these results are doubtful; see the notes after them.", "values": {"infrared_active_lines": 32, "strongest_line_cm-1": null, "as_calculated_for_the_unstable_structure": {"strongest_line_cm-1": null, "its_intensity_km_per_mol": null, "total_intensity_km_per_mol": 20980, "highest_polar_longitudinal_frequency_cm-1": 1025, "lines": [{"frequency_cm-1": -270, "symmetry": "B1u (∥ c)", "relative_intensity": 100, "raman_active": false, "kinetic_energy": "V 80%, O 18%", "motion": "stretches V–O"}, {"frequency_cm-1": 62, "symmetry": "B1u (∥ c)", "relative_intensity": 0, "raman_active": false, "kinetic_energy": "In 80%, O 19%"}, {"frequency_cm-1": 74, "symmetry": "Au", "relative_intensity": null, "raman_active": false, "kinetic_energy": "In 69%, O 31%"}, {"frequency_cm-1": 91, "symmetry": "B3u (∥ a)", "relative_intensity": 2, "raman_active": false, "kinetic_energy": "In 80%"}, {"frequency_cm-1": 106, "symmetry": "B2u (∥ b)", "relative_intensity": 0, "raman_active": false, "kinetic_energy": "In 93%"}, {"frequency_cm-1": 107, "symmetry": "B1u (∥ c)", "relative_intensity": 0, "raman_active": false, "kinetic_energy": "In 92%"}, {"frequency_cm-1": 112, "symmetry": "B1g", "relative_intensity": null, "raman_active": true, "kinetic_energy": "O 71%, In 29%"}, {"frequency_cm-1": 112, "symmetry": "Au", "relative_intensity": null, "raman_active": false, "kinetic_energy": "In 90%"}, {"frequency_cm-1": 126, "symmetry": "Ag", "relative_intensity": null, "raman_active": true, "kinetic_energy": "In 88%"}, {"frequency_cm-1": 127, "symmetry": "B3u (∥ a)", "relative_intensity": 0, "raman_active": false, "kinetic_energy": "O 85%"}, {"frequency_cm-1": 135, "symmetry": "B2u (∥ b)", "relative_intensity": 9, "raman_active": false, "kinetic_energy": "In 52%, O 46%"}, {"frequency_cm-1": 146, "symmetry": "B1g", "relative_intensity": null, "raman_active": true, "kinetic_energy": "In 67%, O 32%"}, {"frequency_cm-1": 148, "symmetry": "B3u (∥ a)", "relative_intensity": 14, "raman_active": false, "kinetic_energy": "O 80%, In 17%"}, {"frequency_cm-1": 151, "symmetry": "B1u (∥ c)", "relative_intensity": 0, "raman_active": false, "kinetic_energy": "In 93%"}, {"frequency_cm-1": 154, "symmetry": "B2u (∥ b)", "relative_intensity": 3, "raman_active": false, "kinetic_energy": "In 50%, O 39%"}, {"frequency_cm-1": 187, "symmetry": "Au", "relative_intensity": null, "raman_active": false, "kinetic_energy": "In 93%"}, {"frequency_cm-1": 189, "symmetry": "B3g", "relative_intensity": null, "raman_active": true, "kinetic_energy": "In 98%"}, {"frequency_cm-1": 208, "symmetry": "B3u (∥ a)", "relative_intensity": 2, "raman_active": false, "kinetic_energy": "In 85%"}, {"frequency_cm-1": 210, "symmetry": "B1g", "relative_intensity": null, "raman_active": true, "kinetic_energy": "V 61%, O 39%"}, {"frequency_cm-1": 214, "symmetry": "Ag", "relative_intensity": null, "raman_active": true, "kinetic_energy": "O 50%, V 41%"}, {"frequency_cm-1": 217, "symmetry": "B1u (∥ c)", "relative_intensity": 0, "raman_active": false, "kinetic_energy": "O 76%, In 23%"}, {"frequency_cm-1": 221, "symmetry": "B2u (∥ b)", "relative_intensity": 0, "raman_active": false, "kinetic_energy": "O 47%, In 42%"}, {"frequency_cm-1": 223, "symmetry": "Au", "relative_intensity": null, "raman_active": false, "kinetic_energy": "O 72%, In 28%"}, {"frequency_cm-1": 225, "symmetry": "B2u (∥ b)", "relative_intensity": 0, "raman_active": false, "kinetic_energy": "In 69%, O 29%"}, {"frequency_cm-1": 241, "symmetry": "B3u (∥ a)", "relative_intensity": 0, "raman_active": false, "kinetic_energy": "In 94%"}, {"frequency_cm-1": 275, "symmetry": "B2g", "relative_intensity": null, "raman_active": true, "kinetic_energy": "O 100%"}, {"frequency_cm-1": 284, "symmetry": "B1u (∥ c)", "relative_intensity": 50, "raman_active": false, "kinetic_energy": "O 63%, In 31%"}, {"frequency_cm-1": 314, "symmetry": "B1g", "relative_intensity": null, "raman_active": true, "kinetic_energy": "O 85%"}, {"frequency_cm-1": 316, "symmetry": "Au", "relative_intensity": null, "raman_active": false, "kinetic_energy": "O 92%"}, {"frequency_cm-1": 320, "symmetry": "B3u (∥ a)", "relative_intensity": 4, "raman_active": false, "kinetic_energy": "O 48%, V 29%, In 23%"}, {"frequency_cm-1": 327, "symmetry": "B2g", "relative_intensity": null, "raman_active": true, "kinetic_energy": "O 100%"}, {"frequency_cm-1": 332, "symmetry": "B3u (∥ a)", "relative_intensity": 17, "raman_active": false, "kinetic_energy": "O 84%, In 15%"}, {"frequency_cm-1": 352, "symmetry": "B1u (∥ c)", "relative_intensity": 2, "raman_active": false, "kinetic_energy": "O 93%"}, {"frequency_cm-1": 358, "symmetry": "B2u (∥ b)", "relative_intensity": 21, "raman_active": false, "kinetic_energy": "O 48%, V 40%"}, {"frequency_cm-1": 360, "symmetry": "B1g", "relative_intensity": null, "raman_active": true, "kinetic_energy": "O 89%", "motion": "stretches V–O"}, {"frequency_cm-1": 365, "symmetry": "Ag", "relative_intensity": null, "raman_active": true, "kinetic_energy": "O 59%, V 39%"}, {"frequency_cm-1": 385, "symmetry": "B2u (∥ b)", "relative_intensity": 0, "raman_active": false, "kinetic_energy": "O 87%"}, {"frequency_cm-1": 387, "symmetry": "B3u (∥ a)", "relative_intensity": 8, "raman_active": false, "kinetic_energy": "O 77%, V 20%"}, {"frequency_cm-1": 401, "symmetry": "B2g", "relative_intensity": null, "raman_active": true, "kinetic_energy": "O 100%"}, {"frequency_cm-1": 407, "symmetry": "B3g", "relative_intensity": null, "raman_active": true, "kinetic_energy": "O 98%"}, {"frequency_cm-1": 412, "symmetry": "Au", "relative_intensity": null, "raman_active": false, "kinetic_energy": "O 89%"}, {"frequency_cm-1": 419, "symmetry": "Ag", "relative_intensity": null, "raman_active": true, "kinetic_energy": "O 94%"}, {"frequency_cm-1": 422, "symmetry": "B1g", "relative_intensity": null, "raman_active": true, "kinetic_energy": "O 94%"}, {"frequency_cm-1": 431, "symmetry": "B2u (∥ b)", "relative_intensity": 5, "raman_active": false, "kinetic_energy": "O 91%"}, {"frequency_cm-1": 446, "symmetry": "B3g", "relative_intensity": null, "raman_active": true, "kinetic_energy": "O 95%"}, {"frequency_cm-1": 448, "symmetry": "B1u (∥ c)", "relative_intensity": 0, "raman_active": false, "kinetic_energy": "O 97%"}, {"frequency_cm-1": 467, "symmetry": "Ag", "relative_intensity": null, "raman_active": true, "kinetic_energy": "O 98%", "motion": "stretches V–O"}, {"frequency_cm-1": 482, "symmetry": "B3u (∥ a)", "relative_intensity": 5, "raman_active": false, "kinetic_energy": "O 97%"}, {"frequency_cm-1": 485, "symmetry": "B3g", "relative_intensity": null, "raman_active": true, "kinetic_energy": "O 84%, V 15%"}, {"frequency_cm-1": 493, "symmetry": "B1g", "relative_intensity": null, "raman_active": true, "kinetic_energy": "O 99%"}, {"frequency_cm-1": 498, "symmetry": "Au", "relative_intensity": null, "raman_active": false, "kinetic_energy": "O 99%"}, {"frequency_cm-1": 515, "symmetry": "B2u (∥ b)", "relative_intensity": 5, "raman_active": false, "kinetic_energy": "O 98%"}, {"frequency_cm-1": 517, "symmetry": "Ag", "relative_intensity": null, "raman_active": true, "kinetic_energy": "O 99%"}, {"frequency_cm-1": 531, "symmetry": "B1u (∥ c)", "relative_intensity": 0, "raman_active": false, "kinetic_energy": "O 98%"}, {"frequency_cm-1": 532, "symmetry": "B2g", "relative_intensity": null, "raman_active": true, "kinetic_energy": "O 100%"}, {"frequency_cm-1": 541, "symmetry": "B2u (∥ b)", "relative_intensity": 0, "raman_active": false, "kinetic_energy": "O 96%"}, {"frequency_cm-1": 636, "symmetry": "B1u (∥ c)", "relative_intensity": 28, "raman_active": false, "kinetic_energy": "O 99%", "motion": "stretches V–O"}, {"frequency_cm-1": 647, "symmetry": "B3g", "relative_intensity": null, "raman_active": true, "kinetic_energy": "V 78%, O 22%"}, {"frequency_cm-1": 681, "symmetry": "B2u (∥ b)", "relative_intensity": 9, "raman_active": false, "kinetic_energy": "O 93%", "motion": "stretches V–O"}, {"frequency_cm-1": 682, "symmetry": "B3u (∥ a)", "relative_intensity": 17, "raman_active": false, "kinetic_energy": "O 87%", "motion": "stretches V–O"}, {"frequency_cm-1": 710, "symmetry": "B1g", "relative_intensity": null, "raman_active": true, "kinetic_energy": "O 91%", "motion": "stretches V–O"}, {"frequency_cm-1": 782, "symmetry": "Ag", "relative_intensity": null, "raman_active": true, "kinetic_energy": "O 97%", "motion": "stretches V–O"}, {"frequency_cm-1": 1025, "symmetry": "B2u (∥ b)", "relative_intensity": 0, "raman_active": false, "kinetic_energy": "O 100%", "motion": "stretches V–O"}]}}, "structure": {"cell": {"a": 10.263, "b": 7.384, "c": 6.953}, "sites": [["In", "4c", 0, 0.4403, 0.25], ["In", "8d", 0.25, 0.25, 0], ["V", "4c", 0, 0.9779, 0.25], ["O", "4a", 0, 0, 0], ["O", "8e", 0.3652, 0, 0], ["O", "8g", 0.1268, 0.1952, 0.25], ["O", "8g", 0.1326, 0.8257, 0.25]], "relaxed_in": "r²SCAN", "starting_structure": "a calculated one from the Alexandria database"}, "ground_state": {"method": "r²SCAN", "program": "dft", "energy_above_hull_meV_per_atom": 66, "magnetic_order": "none"}, "notes_on_the_results": {"notes": ["The mode at 270i cm⁻¹ would give the strongest line if its frequency were real. No line or strength counts as a value, since the structure is unstable.", "The Born charges, as means over directions and each element's atoms, are 3.59 for In, 8.73 for V and −2.78 for O. A line's dipole needn't follow from the mean Born charges, since their principal values run from 5.73 to 13.55 for V and from −10.43 to −1.12 for O.", "An imaginary frequency means that in r²SCAN the crystal would distort along that vibration. Moving the atoms along the vibration at 270i cm⁻¹ would lower the space group to Cmc2_1."]}, "run_times": {"this_property": ["r²SCAN DFPT Γ-point phonons, permittivity and Born charges with their ground state (22 atoms, 60 k-points, further k-points of its own for the field's response): 2.0 min on 16 vCPUs (AMD EPYC)."]}}